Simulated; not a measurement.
{"series": "Knocking Cu, kicked with any ligands of its own, off bare Cu(111), along the normal, after a modification (added Cl)", "what_changes": "the coverage, and with it the site", "about": "These values are gathered from the members' own records, and the series may have further members that aren't given here. A pair of members is compared in the methods that have both. The methods disagree on it if two put it in opposite orders, each by more than any stated margin, and it's otherwise too close to tell if one is within that margin. Signs are counted likewise. A percentage is null where the mean size is within the margin. Agreement between methods doesn't show that they're right.", "quantities": [{"quantity": "the least kick that takes it off, in eV", "methods_and_checks": ["Molecular dynamics in r²SCAN in VASP, on few k-points, with each threshold found to within 3%. Where surfaces are compared, each has one site, chosen for its few bonds to the host, and beside a foreign atom if any is. It needn't be the easiest site. A group's atoms all get the same velocity, and the threshold for a recoil of just one of them could be quite different. A sample was searched again in other functionals. Three thresholds in r²SCAN were checked against electron-beam damage. A threshold's largest part is the energy to free an atom, which was checked by 24 elements' cohesive energies, without zero-point or spin–orbit terms. In r²SCAN those are a mean of 0.36 eV (6%) off, and the differences between elements 0.51 eV (25%), of which 94% have the right sign. The three thresholds meet the marks that were set beforehand, but those differences miss theirs, of 20%, so a comparison between elemental solids is rough."], "members": [{"member": "none: Cu from atom 48, with 9 bonds to Cu", "note": "Its own record lists doubts.", "r²SCAN": 5.03}, {"member": "6 in the cell, or 9.1 per nm²: Cu from atom 54, with 12 bonds to Cl and Cu", "note": "It probably has to squeeze past another atom.", "r²SCAN": 7.1}, {"member": "9 in the cell, or 13.7 per nm²: Cu from atom 59, with 4 bonds to Cl", "note": "A kick of 7.643 eV lifted a chain or cluster that spans the cell. Every cell is kicked alike, so a lone recoil wouldn't do that, and this cell is too small to give its threshold. It probably has to squeeze past another atom."}, {"member": "12 in the cell, or 18.2 per nm²: Cu from atom 55, with 5 bonds to Cl and Cu", "note": "The search was stopped unfinished, for want of computing time. A kick of 6.971 eV didn't take the Cu off. It probably has to squeeze past another atom. Its own record lists doubts."}]}, {"quantity": "the frozen removal energy, in eV", "methods_and_checks": ["In VASP, on few k-points. The energy to take the kicked atoms far away with every atom frozen, theirs and the slab's, as single points on the r²SCAN structure. The slab and the free atoms are each neutral, and each the lowest that a few starting spins led to. The other methods start from r²SCAN's electronic states, and only rVV10 has long-range dispersion. Nothing relaxes, so it's more than a desorption energy. It can't be measured."], "members": [{"member": "none: Cu from atom 48, with 9 bonds to Cu", "note": "Its own record lists doubts.", "r²SCAN": 4.69, "r²SCAN+rVV10": 4.95, "PBEsol": 4.92, "RPBE": 3.53}, {"member": "6 in the cell, or 9.1 per nm²: Cu from atom 54, with 12 bonds to Cl and Cu", "r²SCAN": 4.58, "r²SCAN+rVV10": 4.88, "PBEsol": 4.86, "RPBE": 3.31}, {"member": "9 in the cell, or 13.7 per nm²: Cu from atom 59, with 4 bonds to Cl", "r²SCAN": 5.25, "r²SCAN+rVV10": 5.43, "PBEsol": 5.26, "RPBE": 3.97}, {"member": "12 in the cell, or 18.2 per nm²: Cu from atom 55, with 5 bonds to Cl and Cu", "note": "Its own record lists doubts.", "r²SCAN": 4.76, "r²SCAN+rVV10": 4.97, "PBEsol": 4.77, "RPBE": 3.47}], "agreement": {"margin": 0.1, "all methods": {"on_each_member's_sign": {"agree": 4, "disagree": 0}, "on_each_pair's_order": {"agree": 3, "disagree": 0, "too_close_to_tell": 3}}, "r²SCAN+rVV10 against r²SCAN": {"on_each_member's_sign": {"agree": 4, "disagree": 0}, "on_each_pair's_order": {"agree": 3, "disagree": 0, "too_close_to_tell": 3}, "mean_difference": 0.237, "mean_absolute_difference_as_percent_of_the_mean_size": 4.9, "mean_absolute_difference_in_changes_between_members_as_percent_of_their_mean_size": 19.7}, "PBEsol against r²SCAN": {"on_each_member's_sign": {"agree": 4, "disagree": 0}, "on_each_pair's_order": {"agree": 3, "disagree": 0, "too_close_to_tell": 3}, "mean_difference": 0.132, "mean_absolute_difference_as_percent_of_the_mean_size": 2.7, "mean_absolute_difference_in_changes_between_members_as_percent_of_their_mean_size": 49.5}, "RPBE against r²SCAN": {"on_each_member's_sign": {"agree": 4, "disagree": 0}, "on_each_pair's_order": {"agree": 5, "disagree": 0, "too_close_to_tell": 1}, "mean_difference": -1.25, "mean_absolute_difference_as_percent_of_the_mean_size": 25.9, "mean_absolute_difference_in_changes_between_members_as_percent_of_their_mean_size": 19.2}}}]}